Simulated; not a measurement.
{"formula": "NdNiP", "space_group": "P6_3/mmc", "property": "orbital make-up of the electronic states", "method": {"name": "r²SCAN, with Löwdin's projections of the states", "program": "our DFT code", "known_error": "In our tests on 61 crystals, our DFT code and VASP agreed within 0.05 eV on a centre and 1 point on a share nine times in ten, but another choice of orbitals often changes a share by 10 to 60% of itself, and typically moves a centre by 0.1 eV, or by 0.3 for an early metal's d and 0.7 for a metal's p."}, "notes": ["Our DFT code projects the states on free atoms' orbitals, made orthogonal by Löwdin's method, and our own script averages over energy, so counts and shares are approximate.", "A shell's centre is the mean energy of the middle 80% of its filled states, over all its element's atoms, and its marks are the means around their 10% and 90% points. Its count includes its share of the bonds, so a formally empty shell has one too.", "Energies are from the Fermi level, and states are counted down to −12 eV, or −17 for Nd 5d and P 3p. A shell may have gaps between its marks, so its centre is a mean and needn't be a level. Weight in a distant band can pull a mark far out, and the centre too.", "Densities of states are of both spins, and are converged to about 5%, except beside narrow peaks and in dips. Those at the Fermi level are averaged over about 0.1 eV, so beside a steep edge they take in its tail.", "The rest of the states lies in shells that aren't named, such as most elements' outer s, or in no orbital, as between the atoms. Most metals' empty p shells aren't projected on, so their neighbours' counts and shares take in part of that weight.", "The d shell of Nd is wide enough to take in part of the neighbours' states, so its weight in the filled states and at the Fermi level can be too high.", "The remaining notes are on the crystal's structure and ground state.", "Nd is calculated as trivalent, with its 4f electrons held in the core, so their moment and levels are left out. Its PAW file is pslibrary's, regenerated with an added f projector that was set by agreement with VASP."], "values": {"filled_shells": {"Nd 5d": {"electrons_per_atom": 2.2, "centre_eV": -2.77, "lower_mark_eV": null, "upper_mark_eV": -0.4}, "Ni 3d": {"electrons_per_atom": 8.9, "centre_eV": -1.92, "lower_mark_eV": -3.7, "upper_mark_eV": -0.8}, "P 3p": {"electrons_per_atom": 3.9, "centre_eV": -3.66, "lower_mark_eV": -5.3, "upper_mark_eV": -0.9}}, "states_at_the_fermi_level_per_eV_per_atom": 0.61, "mean_states_per_eV_per_atom_in_ranges_from_the_fermi_level": {"−1.5 to 0 eV": 0.91, "−0.3 to 0 eV": 0.49, "0 to 0.3 eV": 0.59, "0 to 1.5 eV": 0.42}, "shares_at_the_fermi_level_percent": {"Nd 5d": 53, "Ni 3d": 22, "P 3p": 12, "the rest": 13}, "states_at_the_fermi_level_per_eV_per_atom_of_its_element": {"Nd 5d": 0.97, "Ni 3d": 0.41, "P 3p": 0.21}}, "structure": {"cell": {"a": 3.947, "c": 16.257}, "sites": [["Nd", "2a", 0, 0, 0], ["Nd", "2b", 0, 0, 0.25], ["Ni", "4f", "1/3", "2/3", 0.1246], ["P", "4f", "1/3", "2/3", 0.6251]], "relaxed_in": "r²SCAN", "starting_structure": "a calculated one from the Materials Project"}, "ground_state": {"method": "r²SCAN", "program": "our DFT code", "energy_above_hull_meV_per_atom": 10, "magnetic_order_without_4f_moments": "none"}, "notes_on_the_results": {"notes": ["Part of Nd 5d lies far down, among the s bands, which pull its lower mark down to −8.1 eV, so that isn't given as a value.", "Within 1.5 eV of the Fermi level the density of states, per eV and atom and averaged over about 0.1 eV, is highest (1.49) at −0.85 eV. It stays above half of that from −2.48 to −0.58 eV, which reaches beyond those 1.5 eV. Within 1.5 eV of the Fermi level it is lowest (0.11) at the upper end of that range.", "The remaining notes are on the crystal's structure and ground state.", "The crystal lies 10 meV per atom above another structure of this formula, in space group P6_3/mmc too but with its atoms arranged differently."]}, "run_times": {"this_property": ["Our DFT code, r²SCAN single point with density of states (12 atoms, 300 k-points, 1,444-point k-mesh for the density of states): 15 s on 16 vCPUs (AMD EPYC)."]}}